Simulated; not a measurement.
{"formula": "Ti6In2P", "space_group": "P-62m", "property": "magnetic ground state among collinear orders", "method": {"name": "r²SCAN", "program": "dft", "known_error": "On metals with no moment on V to Ni or in an f shell in our tests, it told rightly whether a magnet has a net moment or is an antiferromagnet in 4 of 7, gave moments to 7 of 18 that have no magnetic order, and made weak magnets' moments several times too large. Its competing phases and elements may have used any of our builds. Put on one zero, their energies agreed within 0.13 meV per atom in nine of ten, but about one magnetic run in fifty ended in another state."}, "notes": ["The moments are spins alone, and a site's is that within a sphere whose radius is about 0.4 of its atom's shortest bond.", "A label such as Ti1 counts that element's sites, in the structure's order."], "caution": "Some of these results are doubtful; see the notes after them.", "structure": {"cell": {"a": 7.406, "c": 3.342}, "sites": [["Ti", "3f", 0.2445, 0, 0], ["Ti", "3g", 0.6384, 0, 0.5], ["In", "2c", "1/3", "2/3", 0], ["P", "1b", 0, 0, 0.5]], "relaxed_in": "r²SCAN", "starting_structure": "a calculated one from the Alexandria database"}, "values": {"magnetic_order": "antiferromagnetic", "kind_of_order_is_decided_in_this_method": true, "net_moment_μB_per_formula_unit": 0.0, "site_moments_μB": {"Ti1": [0.45, -0.45]}, "list_of_orders": [{"order": "the ground state's order (spins opposed in none of the Ti1–Ti1 pairs at 3.14 Å and all at 3.34 Å)", "energy_meV_per_magnetic_atom": -30}, {"order": "spins opposed in half of the Ti1–Ti2 pairs at 2.90 Å and all of the Ti1–Ti1 pairs at 3.34 Å (0.3 to 0.9 μB on only 2/3 of the Ti)", "energy_meV_per_magnetic_atom": -25}, {"order": "spins opposed in none of the Ti1–Ti2 pairs at 2.90 Å, 2/3 of the Ti1–Ti1 pairs at 3.14 Å and none at 3.34 Å", "energy_meV_per_magnetic_atom": -7.3}, {"order": "parallel spins", "energy_meV_per_magnetic_atom": 0}]}, "ground_state": {"method": "r²SCAN", "program": "dft", "energy_above_hull_meV_per_atom": 21}, "notes_on_the_results": {"notes": ["By their coarse meshes of k-points, the list's energies can be several meV off.", "Spins are parallel out to 3.14 Å, and opposed in all of the Ti1–Ti1 pairs at 3.34 Å and in all at 4.58 Å. The spins form alternating (001) layers, 3.3 Å apart. Only some starts reach its moments, and DFT often gives such a metal moments that the real one lacks, so this one's may not be real.", "This is the lowest state found from 21 collinear starts. The list's distances and energies, per magnetic atom, are from rougher runs with fewer k-points, on one structure close to the final one. With the two compared states relaxed and with the full k-points, this state lies 22 meV per magnetic atom below the state without moments. The atoms that count as magnetic here are half of the Ti."]}}